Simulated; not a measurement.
{"property": "hyperfine couplings of a paramagnetic defect, as ESR and ENDOR would see them", "host": "rutile SnO₂", "formula": "SnO2", "defect": "F on a site of O next to In on a site of Sn", "symbol": "F_O–In_Sn", "charge": 1, "spin_S": "1/2", "method": "Every coupling is calculated by DFT, and not measured, in the plane-wave PAW program VASP 6.6.1 (a patched build), with the tensors as in Szász, Hornos, Marsman and Gali (Phys. Rev. B 88, 075202). Each is under its method's name: the screened hybrid HSE06; DD-PBE0, an unscreened hybrid with a share of 1/ε∞ = 0.243 of exact exchange (with ε∞ from r²SCAN in our DFT code); the meta-GGA r²SCAN; or the GGA PBEsol. With less exact exchange a trapped carrier tends to spread further. The cell has 120 sites, on r²SCAN's lattice from our DFT code, with the Γ point alone, a cutoff of 400 eV and the PAW files F, In_d, O and Sn_d_GW. The starting structure and the spin came from an earlier search over sites, shapes and spins, in r²SCAN and HSE06 in our DFT code. HSE06 relaxed it at that spin, aiming at forces under 0.05 eV/Å. Each method was then made self-consistent at that one structure and spin, from HSE06's orbitals. The contact term includes VASP's perturbative term for the core's polarisation at F and O, which VASP finds with a GGA's potential in every method. It leaves out the frozen core's polarisation at In and Sn. The calculation is scalar-relativistic, with no spin–orbit coupling, and so has no g shift and no orbital term. It has no vibrations either. Nuclear spins, moments and abundances are from EasySpin's table, after Stone (IAEA INDC(NDS)-0658 and 0650).", "lab_check": "For nuclei other than transition-metal guests' own, the method passed its check against 73 measured couplings of 45 centres: HSE06's median error in a coupling's size was 7%, with 65 within 30%. DD-PBE0's was 7%, r²SCAN's 10% and PBEsol's 19%. HSE06's median error in 16 measured quadrupole couplings' sizes was 8%, and 58 of 71 centres had the point group of their source's model. Signs weren't checked, and many of the measured values were read from abstracts or from others' tables. Another 8 measured centres have no finished calculation.", "known_error": "In tests in HSE06 on a few centres, the largest coupling of the atom with the most spin changed by up to 7% in a cell twice as large (5 centres, in SiC, AlN, Si₃N₄ and HfO₂), by up to 3% with a higher cutoff and finer grids (9 centres), and by under 1% when relaxed further (10). In the first two of those tests, weaker couplings changed by up to 11% and 6%. All of those were at the Γ point. For five more centres in smaller cells of InGaZnO₄, In₂O₃ and ZnO, three of them at a mean-value point, the higher cutoff and finer grids changed none by over 4%. In narrower gaps the spin reaches further, and the errors are larger: for Se⁺ in Si, in PBEsol, 512 sites on a mesh changed the nearest Si's coupling by about 20%, and a weaker one by over a factor of two. Each PAW file was tested on a few small radicals or free ions, against all-electron X2C in PySCF in the same functional, with the coupling's operator by our own code. Each isotope below has VASP's error in a for the worst test with s-like spin, and for the worst with pure p or d spin, whose a comes from polarisation alone, where there was such a test. Those errors are percentages of the all-electron HSE06 value, and a positive one lies on the side away from zero. With p or d spin, much of r²SCAN's and PBEsol's difference from HSE06 in a is this error in the core's treatment, so b and the atoms' spins compare the functionals more fairly. The field gradients weren't tested in that way. Quadrupole couplings of B, Zn, Ga, Ge and In may be somewhat off. Searching 61 defects again, with three times the random moves, found a lower state at 7 of their 183 stable charges (4%).", "definitions": "Couplings are for H = S·A·I, with the state's whole spin S, and include the sign of the isotope's magnetic moment. The isotropic part a is the contact term. The axial part b is half of the dipolar principal value of largest size, so an axial tensor has a + 2b along its axis and a − b across it. At g = 2, 28.0 MHz splits a line by 1 mT. Vzz is the electric field gradient's principal value of largest size, and η is |Vxx − Vyy|/|Vzz|. In the methods other than HSE06, b and Vzz are from the principal values whose axes lie nearest to HSE06's. An atom's spin is the net spin, in electrons, of all the space that is nearer to it than to any other atom, so a vacancy's is shared among its neighbours. The parts by angular momentum are those within its PAW sphere, which misses much of a diffuse orbital and can take in some of a neighbour's. Places are in Å from the defect's middle. They and the axes are in the Cartesian frame of the primitive cell below. A small v is a vacancy.", "structure_in_HSE06": {"in_words": "One F lies on a 3-fold site of O, with 2 Sn at 2.16 to 2.17 Å, 1 In at 2.32 Å and 1 O at 2.70 Å. One In lies on a 6-fold site of Sn, with 5 O at 2.06 to 2.29 Å and 1 F at 2.32 Å. Those two atoms are 2.32 Å apart.", "atoms_as_element_x_y_z_spin": ["F -0.56 -0.56 -0.84 0.00", "In 0.56 0.56 0.84 0.00", "O 1.34 1.35 -0.89 0.00", "O 1.36 1.36 2.57 0.00", "O -1.13 1.81 0.84 0.01", "O 1.83 -1.11 0.84 0.01", "Sn 0.46 0.46 -2.45 0.00", "Sn -2.09 -2.10 -0.77 0.00", "O -0.56 -0.56 2.48 0.90", "O -1.07 -2.91 -2.34 0.00", "O -2.91 -1.08 -2.34 0.00", "O -1.09 1.80 -2.36 0.00", "O 1.81 -1.07 -2.36 0.00"]}, "spin_on_all_atoms_by_element": {"HSE06": {"F": 0.0, "In": -0.01, "O": 1.02, "Sn": -0.02}, "DD-PBE0": {"F": 0.0, "In": -0.01, "O": 1.02, "Sn": -0.01}, "r²SCAN": {"F": 0.0, "In": -0.01, "O": 1.03, "Sn": -0.03}, "PBEsol": {"F": 0.0, "In": 0.0, "O": 1.03, "Sn": -0.03}}, "isotopes": {"¹¹⁵In": {"I": "9/2", "γ/2π_MHz/T": 9.386, "Q_barn": 0.77, "natural_abundance_percent": 95.71, "tests_on_radicals": {"with s-like spin": {"all_electron_a_in_HSE06_MHz": 3007, "VASP's_error_percent": {"HSE06": -3, "r²SCAN": 0, "PBEsol": 1}}, "with pure p spin": {"all_electron_a_in_HSE06_MHz": -489, "VASP's_error_percent": {"HSE06": -3, "r²SCAN": 2, "PBEsol": -2}}, "VASP's_error_in_b_in_HSE06_percent": 0}}, "¹⁹F": {"I": "1/2", "γ/2π_MHz/T": 40.078, "natural_abundance_percent": 100.0, "tests_on_radicals": {"with s-like spin": {"all_electron_a_in_HSE06_MHz": 999, "VASP's_error_percent": {"HSE06": -1, "r²SCAN": 7, "PBEsol": 0}}, "with pure p spin": {"all_electron_a_in_HSE06_MHz": 153, "VASP's_error_percent": {"HSE06": 32, "r²SCAN": 205, "PBEsol": 59}}, "VASP's_error_in_b_in_HSE06_percent": 1}}, "¹⁷O": {"I": "5/2", "γ/2π_MHz/T": -5.774, "Q_barn": -0.0256, "natural_abundance_percent": 0.038, "tests_on_radicals": {"with s-like spin": {"all_electron_a_in_HSE06_MHz": -275, "VASP's_error_percent": {"HSE06": 3, "r²SCAN": 15, "PBEsol": 6}}, "with pure p spin": {"all_electron_a_in_HSE06_MHz": -58.8, "VASP's_error_percent": {"HSE06": 5, "r²SCAN": 69, "PBEsol": 19}}, "VASP's_error_in_b_in_HSE06_percent": 2}}, "¹¹⁹Sn": {"I": "1/2", "γ/2π_MHz/T": -15.966, "natural_abundance_percent": 8.59, "tests_on_radicals": {"with s-like spin": {"all_electron_a_in_HSE06_MHz": -4108, "VASP's_error_percent": {"HSE06": -2, "r²SCAN": -3, "PBEsol": 4}}, "with pure p spin": {"all_electron_a_in_HSE06_MHz": -1134, "VASP's_error_percent": {"HSE06": -9, "r²SCAN": -22, "PBEsol": 8}}, "VASP's_error_in_b_in_HSE06_percent": 0}}}, "about_the_shells": "No symmetry was imposed on the runs. The approximate point group has those of the crystal's operations that keep the nearby atoms within 0.07 Å (0.2 Å in a flexible network, if its bonds match), and the main spins and their couplings within 15%, in HSE06 or on a mesh if one was run. Spins and tensors are averaged over it, since the supercell and its k-point often have less symmetry than the defect. Where they split like nuclei by more than that, the group found is too low. A shell is the nuclei of one element that lie about as far from the defect's middle and whose principal values match within about 5% of the largest, by symmetry or by chance. Its values are their mean, and its place, neighbours and axis are those of one of them. Only the defect's own atoms, those with the most spin and the most strongly coupled are given, and none that lies nearly as close to the defect's image in the next cell. The values are for one frozen structure, whose spin can be gathered on fewer atoms than ESR finds. A real centre that hops or tunnels between like distortions shows their average, and one on another of the host's sites may differ.", "approximate_point_group": "Cs", "shells": [{"nucleus": "¹¹⁵In", "count": 1, "role": "the defect's own", "place_Å": "0.56 0.56 0.84", "from_the_nearest_atom_with_the_most_spin_Å": 2.29, "neighbours": "5 O at 2.06 to 2.29 Å and 1 F at 2.32 Å", "spin_on_each_atom": {"HSE06": -0.005, "DD-PBE0": -0.005, "r²SCAN": -0.005, "PBEsol": -0.004}, "spin_in_its_sphere_in_HSE06": {"s": -0.002, "p": -0.004, "d": -0.001}, "isotropic_a_MHz": {"HSE06": -51.6, "DD-PBE0": -50.8, "r²SCAN": -58.3, "PBEsol": -58.4}, "axial_b_MHz": {"HSE06": -1.94, "DD-PBE0": -1.92, "r²SCAN": -1.91, "PBEsol": -1.28}, "principal_values_in_HSE06_MHz": [-55.5, -50.8, -48.7], "axis_of_b_in_HSE06": "0.64 0.64 -0.42", "quadrupole_coupling_eQVzz/h_MHz": {"HSE06": 264, "DD-PBE0": 264, "r²SCAN": 244, "PBEsol": 236}, "η_in_HSE06": 0.06}, {"nucleus": "¹⁹F", "count": 1, "role": "the defect's own", "place_Å": "-0.56 -0.56 -0.84", "from_the_nearest_atom_with_the_most_spin_Å": 3.33, "neighbours": "2 Sn at 2.16 to 2.17 Å and 1 In at 2.32 Å", "spin_on_each_atom": {"HSE06": -0.001, "DD-PBE0": -0.001, "r²SCAN": -0.001, "PBEsol": 0.0}, "isotropic_a_MHz": {"HSE06": -3.51, "DD-PBE0": -3.54, "r²SCAN": -4.43, "PBEsol": -4.02}, "core's_part_of_a_in_HSE06_MHz": 0.71, "axial_b_MHz": {"HSE06": 1.15, "DD-PBE0": 1.15, "r²SCAN": 0.46, "PBEsol": -0.05}, "principal_values_in_HSE06_MHz": [-4.98, -4.34, -1.2], "axis_of_b_in_HSE06": "-0.15 -0.15 0.98"}, {"nucleus": "¹⁷O", "count": 1, "role": "the one with the most spin in HSE06", "place_Å": "-0.56 -0.56 2.48", "neighbours": "2 Sn at 2.17 to 2.18 Å and 1 In at 2.29 Å", "spin_on_each_atom": {"HSE06": 0.9, "DD-PBE0": 0.898, "r²SCAN": 0.671, "PBEsol": 0.436}, "spin_in_its_sphere_in_HSE06": {"s": 0.013, "p": 0.715}, "isotropic_a_MHz": {"HSE06": -52.3, "DD-PBE0": -51.8, "r²SCAN": -78.2, "PBEsol": -16.5}, "core's_part_of_a_in_HSE06_MHz": 113, "axial_b_MHz": {"HSE06": -131, "DD-PBE0": -131, "r²SCAN": -99.4, "PBEsol": -61.9}, "principal_values_in_HSE06_MHz": [-315, 79.7, 78.5], "axis_of_b_in_HSE06": "-0.71 0.71 0.00", "quadrupole_coupling_eQVzz/h_MHz": {"HSE06": -13.5, "DD-PBE0": -13.5, "r²SCAN": -8.42, "PBEsol": -2.52}, "η_in_HSE06": 0.27}, {"nucleus": "¹¹⁹Sn", "count": 1, "place_Å": "0.46 0.46 4.12", "from_the_nearest_atom_with_the_most_spin_Å": 2.18, "neighbours": "6 O at 2.01 to 2.18 Å", "spin_on_each_atom": {"HSE06": -0.006, "DD-PBE0": -0.006, "r²SCAN": -0.007, "PBEsol": -0.005}, "spin_in_its_sphere_in_HSE06": {"s": -0.003, "p": -0.006, "d": -0.003, "f": 0.001}, "isotropic_a_MHz": {"HSE06": 107, "DD-PBE0": 107, "r²SCAN": 122, "PBEsol": 130}, "axial_b_MHz": {"HSE06": 5.61, "DD-PBE0": 5.54, "r²SCAN": 5.08, "PBEsol": 3.33}, "principal_values_in_HSE06_MHz": [118, 104, 97.9], "axis_of_b_in_HSE06": "0.54 0.54 0.65"}, {"nucleus": "¹¹⁹Sn", "count": 1, "place_Å": "-2.10 -2.10 2.43", "from_the_nearest_atom_with_the_most_spin_Å": 2.17, "neighbours": "6 O at 2.00 to 2.17 Å", "spin_on_each_atom": {"HSE06": -0.006, "DD-PBE0": -0.006, "r²SCAN": -0.007, "PBEsol": -0.005}, "spin_in_its_sphere_in_HSE06": {"s": -0.003, "p": -0.006, "d": -0.003, "f": 0.001}, "isotropic_a_MHz": {"HSE06": 109, "DD-PBE0": 109, "r²SCAN": 123, "PBEsol": 122}, "axial_b_MHz": {"HSE06": 4.51, "DD-PBE0": 4.45, "r²SCAN": 4.18, "PBEsol": 2.64}, "principal_values_in_HSE06_MHz": [118, 106, 102], "axis_of_b_in_HSE06": "0.71 0.71 0.03"}, {"nucleus": "¹¹⁹Sn", "count": 2, "place_Å": "-2.03 2.73 5.63", "from_the_nearest_atom_with_the_most_spin_Å": 4.79, "neighbours": "6 O at 2.04 to 2.09 Å", "spin_on_each_atom": {"HSE06": 0.0, "DD-PBE0": 0.0, "r²SCAN": 0.0, "PBEsol": -0.001}, "spin_in_its_sphere_in_HSE06": {"d": 0.001}, "isotropic_a_MHz": {"HSE06": 16.7, "DD-PBE0": 16.6, "r²SCAN": 28.6, "PBEsol": 25.8}, "axial_b_MHz": {"HSE06": -0.89, "DD-PBE0": -0.91, "r²SCAN": -0.47, "PBEsol": -0.2}, "principal_values_in_HSE06_MHz": [17.6, 17.6, 14.9], "axis_of_b_in_HSE06": "-0.46 0.56 0.69"}, {"nucleus": "¹¹⁹Sn", "count": 2, "place_Å": "2.77 -1.99 -0.76", "from_the_nearest_atom_with_the_most_spin_Å": 4.87, "neighbours": "6 O at 2.05 to 2.08 Å", "spin_on_each_atom": {"HSE06": 0.0, "DD-PBE0": 0.0, "r²SCAN": 0.0, "PBEsol": -0.001}, "isotropic_a_MHz": {"HSE06": 13.8, "DD-PBE0": 13.7, "r²SCAN": 24.1, "PBEsol": 21.0}, "axial_b_MHz": {"HSE06": -0.79, "DD-PBE0": -0.8, "r²SCAN": -0.56, "PBEsol": -0.35}, "principal_values_in_HSE06_MHz": [14.6, 14.6, 12.2], "axis_of_b_in_HSE06": "-0.56 0.45 0.69"}, {"nucleus": "¹¹⁹Sn", "count": 1, "place_Å": "-2.09 -2.10 -0.77", "from_the_nearest_atom_with_the_most_spin_Å": 3.91, "neighbours": "5 O at 2.00 to 2.06 Å and 1 F at 2.17 Å", "spin_on_each_atom": {"HSE06": 0.0, "DD-PBE0": 0.0, "r²SCAN": -0.001, "PBEsol": -0.001}, "isotropic_a_MHz": {"HSE06": 10.9, "DD-PBE0": 10.8, "r²SCAN": 18.0, "PBEsol": 18.1}, "axial_b_MHz": {"HSE06": -0.34, "DD-PBE0": -0.33, "r²SCAN": -0.25, "PBEsol": -0.14}, "principal_values_in_HSE06_MHz": [11.3, 11.1, 10.2], "axis_of_b_in_HSE06": "0.43 0.43 0.79"}], "agreement_between_methods": {"about": "Each is against HSE06. The overlap is 1 − Σ|s − s′|/Σ(|s| + |s′|) over all atoms, and is 1 where their spins are the same. The counts and the mean are over the shells above that have a principal value of 5 MHz or more in HSE06, and the mean is of the changes' sizes, in the principal value whose axis lies nearest to that of HSE06's largest. DD-PBE0 has nearly HSE06's share of exact exchange in this host, so their agreement is little test.", "DD-PBE0": {"overlap_of_the_atoms'_spins": 1.0, "shells_with_the_same_sign_of_a": "7 of 7", "same_strongest_shell": true, "mean_change_in_the_largest_principal_value_percent": 1}, "r²SCAN": {"overlap_of_the_atoms'_spins": 0.77, "shells_with_the_same_sign_of_a": "7 of 7", "same_strongest_shell": true, "mean_change_in_the_largest_principal_value_percent": 35}, "PBEsol": {"overlap_of_the_atoms'_spins": 0.55, "shells_with_the_same_sign_of_a": "7 of 7", "same_strongest_shell": true, "mean_change_in_the_largest_principal_value_percent": 35}}, "host_crystal": {"space_group": "P4_2/mnm", "primitive_cell_Å": ["0.0000 0.0000 3.2007", "4.7596 0.0000 0.0000", "0.0000 4.7596 0.0000"], "supercell_matrix": [[-2, 2, -1], [2, -1, -2], [-2, -2, 1]], "nearest_image_Å": 12.4}, "run_times": ["a rough start in PBEsol or PBEsol+U, an HSE06 relaxation, and the couplings in HSE06 and then in the three other methods, in VASP (120 atoms): 5,202 s on 16 vCPUs (Intel Xeon)."]}